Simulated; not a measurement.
{"formula": "Y6Rh2Te3S", "space_group": "C2/m", "property": "Bader charges", "method": {"name": "r²SCAN+rVV10, with Bader's analysis of the density", "program": "our DFT code", "known_error": "In our tests on over 100 crystals, our DFT code's and VASP's mean charges of an element differed by 0.01 e in the median, and by about 0.3 e at most, in perchlorates, where our DFT code's match a calculation with all the electrons."}, "notes": ["A Bader charge is not an oxidation state: in a salt it's usually smaller, and in an alloy it also counts how the atoms share the space.", "Our own script averages the atoms' charges, and gives any maximum of the density on a bond between two like atoms of a non-metal or metalloid to those atoms.", "Electrons between the atoms, as in an electride, count as an atom's unless the density has a maximum there.", "The values leave out spin–orbit coupling."], "structure": {"cell": {"a": 7.124, "b": 12.346, "c": 7.496, "beta": 108.69}, "sites": [["Y", "4i", 0.2271, 0, 0.2092], ["Y", "8j", 0.2399, 0.3286, 0.2101], ["Rh", "4g", 0, 0.1674, 0], ["Te", "2c", 0, 0, 0.5], ["Te", "4h", 0, 0.3367, 0.5], ["S", "2b", 0, 0.5, 0]], "relaxed_in": "r²SCAN+rVV10", "starting_structure": "a calculated one from the Alexandria database"}, "values": {"mean_charges_e": {"Y": 1.71, "Rh": -2.26, "Te": -1.39, "S": -1.56}, "mean_basin_volumes_Å3": {"Y": 16.2, "Rh": 33.6, "Te": 39.7, "S": 28.7}}, "ground_state": {"method": "r²SCAN+rVV10", "program": "our DFT code", "energy_above_hull_meV_per_atom": 49, "magnetic_order": "none"}, "run_times": {"this_property": ["Our DFT code, r²SCAN+rVV10 single point with Bader charges (12 atoms, 288 k-points): 28 s on 16 vCPUs (Intel Xeon)."]}}